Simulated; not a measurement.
{"material": "amorphous B₀.₆Ga₀.₄O₁.₅ on GaP", "family": "amorphous insulators on silicon, germanium and other cubic channels", "design": {"channel": "GaP", "host": "B", "guest": "Ga", "share": 0.4, "nitrogen": 0}, "what": "one periodic stack of amorphous B₀.₆Ga₀.₄O₁.₅ and GaP(001), with two interfaces", "formula": "Ga72B36O102P40", "method": "A stack is periodic, with two abrupt interfaces on GaP(001), and has no native oxide, interlayer, hydrogen or fixed charge. Both of the channel's faces end in Ga. The insulator has just enough extra anions to take the electrons of the faces' cut bonds. The insulator was melted and quenched between the faces by the learned potential PET-MAD, with every mass set to 25 u, under restraints that keep the channel whole, its back bonds free of anions, the anions apart and the film unpolarised. Then r²SCAN relaxed it for up to about eight steps at one k-point, with the channel's inner planes held, and lined up the two sides by the potentials at their atoms. The insulator's edges are medians over 6 cells of the glass alone, which PET-MAD quenched and r²SCAN relaxed. They are from PBE0 with 1/ε∞ of exact exchange, in one snapshot of PET-MAD's zero-point and 300 K vibrations. The channel's edges are HSE06's at r²SCAN's lattice, with the valence edge raised as spin–orbit coupling raises r²SCAN's. The code is our DFT code, but for the channel's lattice and spin–orbit shift and the glass's ε∞, which are VASP's.", "check_against_measurements": {"summary": "This method failed its check, against internal photoemission from one group on 12 channels and photoemission from seven groups on silicon. Between channels, a change in the insulator's conduction edge over the channel's valence edge was 0.68 eV off (root mean square), where 0.5 was allowed and predicting no change gives 0.70. A change of insulator was 0.69 eV off for electrons, against 0.64, and 0.87 for holes, against 0.92. Without silica, both were about twice as far off as predicting no change. Against internal photoemission, the conduction edges of insulators other than silica lay 0.5 eV too low on silicon, on average, and 0.5 eV too high on germanium. Barriers for holes were 0.7 eV too high on average, and Al₂O₃'s and HfO₂'s on silicon 0.9 to 2.3 eV too high. Nine of the alloy channels weren't compared, SiGe among them. The channel's gap, which the barrier for electrons subtracts, is unchecked, as are the density, the permittivity and the bonds.", "properties": {}}, "caveats": ["The potential feels no long-range field, and it sets where the ions near the interface end up, and so the interface's dipole. Melting eight pairs again in r²SCAN moved their mean barriers by up to 0.7 eV, and the standard errors leave that out.", "A stack has a gap if r²SCAN gives it over 0.3 eV at its one k-point. The others are averaged in, and the mean is unsound if they are the majority.", "By our own rule, a cell is partly crystallised if its cations' strongest Bragg peak is over half a perfect crystal's. Glassy ones have 0.15 to 0.4 of it, and some lie between.", "The hybrid's gaps of these glasses can miss those of real films by about 2 eV either way. Silica's is 9.9 eV against a measured 8.9 (Afanas'ev and Stesmans, 2000)."], "this_stack": {"electron_barrier_ev": 1.589, "hole_barrier_ev": 3.515, "r2scan_gap_at_one_k_point_ev": 2.394}, "mean_of_all_stacks": {"electron_barrier_ev": 1.492, "hole_barrier_ev": 3.618, "percent_with_a_gap": 100.0}, "partly_crystallised": false, "strongest_bragg_peak_of_the_cations": 0.107, "mean_atom_of_the_channel_faces": {"bonds_to_insulator_anions": 2.125, "bonds_to_insulator_cations": 0.188, "bonds_along_the_face": 0.0, "share_with_under_four_bonds": 0.0}, "largest_force_left_ev_angstrom": 0.087, "quench_ps": 14.4, "structure_from_learned_potential": {"lattice_angstrom": [[10.9, 0.0, 0.0], [0.0, 10.9, 0.0], [0.0, 0.0, 32.141]], "sites_fractional": [["Ga", 0.005, 0.9988, 0.426], ["Ga", 0.2237, 0.2263, 0.4238], ["Ga", 0.9772, 0.4923, 0.425], ["Ga", 0.2722, 0.7723, 0.425], ["Ga", 0.4887, 0.9887, 0.4195], ["Ga", 0.7725, 0.279, 0.4198], ["Ga", 0.5125, 0.5079, 0.4206], ["Ga", 0.7453, 0.7689, 0.4298], ["P", 0.1205, 0.3768, 0.384], ["P", 0.3652, 0.1225, 0.3815], ["P", 0.1278, 0.8744, 0.3835], ["P", 0.3716, 0.6265, 0.3817], ["P", 0.6281, 0.3772, 0.3792], ["P", 0.8779, 0.1245, 0.3825], ["P", 0.6282, 0.8781, 0.3798], ["P", 0.8643, 0.6309, 0.3843], ["Ga", 0.0014, 0.2502, 0.3398], ["Ga", 0.2466, 0.9983, 0.3383], ["Ga", 0.9977, 0.7463, 0.3415], ["Ga", 0.2467, 0.499, 0.3403], ["Ga", 0.4982, 0.2481, 0.3401], ["Ga", 0.7524, 0.0044, 0.339], ["Ga", 0.5006, 0.7493, 0.3393], ["Ga", 0.751, 0.5054, 0.3387], ["P", 0.125, 0.125, 0.2967], ["P", 0.375, 0.375, 0.2967], ["P", 0.125, 0.625, 0.2967], ["P", 0.375, 0.875, 0.2967], ["P", 0.625, 0.125, 0.2967], ["P", 0.875, 0.375, 0.2967], ["P", 0.625, 0.625, 0.2967], ["P", 0.875, 0.875, 0.2967], ["Ga", 0.0, 0.0, 0.2543], ["Ga", 0.25, 0.25, 0.2543], ["Ga", 0.0, 0.5, 0.2543], ["Ga", 0.25, 0.75, 0.2543], ["Ga", 0.5, 0.0, 0.2543], ["Ga", 0.75, 0.25, 0.2543], ["Ga", 0.5, 0.5, 0.2543], ["Ga", 0.75, 0.75, 0.2543], ["P", 0.125, 0.375, 0.212], ["P", 0.375, 0.125, 0.212], ["P", 0.125, 0.875, 0.212], ["P", 0.375, 0.625, 0.212], ["P", 0.625, 0.375, 0.212], ["P", 0.875, 0.125, 0.212], ["P", 0.625, 0.875, 0.212], ["P", 0.875, 0.625, 0.212], ["Ga", 0.0, 0.25, 0.1696], ["Ga", 0.25, 0.0, 0.1696], ["Ga", 0.0, 0.75, 0.1696], ["Ga", 0.25, 0.5, 0.1696], ["Ga", 0.5, 0.25, 0.1696], ["Ga", 0.75, 0.0, 0.1696], ["Ga", 0.5, 0.75, 0.1696], ["Ga", 0.75, 0.5, 0.1696], ["P", 0.125, 0.125, 0.1272], ["P", 0.375, 0.375, 0.1272], ["P", 0.125, 0.625, 0.1272], ["P", 0.375, 0.875, 0.1272], ["P", 0.625, 0.125, 0.1272], ["P", 0.875, 0.375, 0.1272], ["P", 0.625, 0.625, 0.1272], ["P", 0.875, 0.875, 0.1272], ["Ga", 0.0076, 0.9922, 0.0869], ["Ga", 0.2544, 0.251, 0.083], ["Ga", 0.0003, 0.4988, 0.0847], ["Ga", 0.2606, 0.7405, 0.0846], ["Ga", 0.4995, 0.0006, 0.0862], ["Ga", 0.7515, 0.2499, 0.0858], ["Ga", 0.4978, 0.4986, 0.0847], ["Ga", 0.7539, 0.7489, 0.0854], ["P", 0.1194, 0.371, 0.0407], ["P", 0.3876, 0.1272, 0.0399], ["P", 0.142, 0.8765, 0.0451], ["P", 0.3629, 0.6021, 0.0398], ["P", 0.6293, 0.3769, 0.044], ["P", 0.8729, 0.1089, 0.0471], ["P", 0.6172, 0.8678, 0.0468], ["P", 0.8796, 0.6253, 0.0414], ["Ga", 0.0075, 0.2175, 0.0064], ["Ga", 0.254, 0.0088, 0.0007], ["Ga", 0.0279, 0.7414, 0.0069], ["Ga", 0.2042, 0.4905, 0.9863], ["Ga", 0.5302, 0.235, 0.9986], ["Ga", 0.733, 0.9981, 0.006], ["Ga", 0.5043, 0.7208, 0.0064], ["Ga", 0.7358, 0.514, 0.0001], ["O", 0.8118, 0.2827, 0.6708], ["O", 0.5833, 0.735, 0.7471], ["O", 0.6797, 0.8032, 0.6687], ["B", 0.7651, 0.47, 0.5681], ["O", 0.4697, 0.0773, 0.9297], ["O", 0.8923, 0.3415, 0.8813], ["O", 0.0666, 0.7061, 0.7685], ["B", 0.9843, 0.4113, 0.5757], ["O", 0.0561, 0.5117, 0.5778], ["Ga", 0.296, 0.1914, 0.8534], ["O", 0.8786, 0.836, 0.527], ["O", 0.0307, 0.2531, 0.5066], ["O", 0.5634, 0.2463, 0.7871], ["Ga", 0.3646, 0.6003, 0.6422], ["Ga", 0.0755, 0.6814, 0.9213], ["B", 0.4966, 0.1746, 0.8138], ["O", 0.1805, 0.7714, 0.8807], ["O", 0.2859, 0.6437, 0.8296], ["B", 0.2555, 0.9831, 0.685], ["O", 0.4082, 0.8576, 0.4496], ["O", 0.4968, 0.5275, 0.8196], ["B", 0.5278, 0.8386, 0.7374], ["Ga", 0.506, 0.3377, 0.7455], ["B", 0.9764, 0.9272, 0.8757], ["Ga", 0.3227, 0.0176, 0.7667], ["Ga", 0.5162, 0.5489, 0.5514], ["O", 0.6283, 0.9242, 0.8929], ["Ga", 0.1909, 0.936, 0.8555], ["B", 0.882, 0.8631, 0.9389], ["O", 0.8311, 0.8824, 0.6227], ["O", 0.4365, 0.4069, 0.4557], ["O", 0.6434, 0.6416, 0.9786], ["O", 0.2725, 0.3688, 0.8485], ["O", 0.2439, 0.2517, 0.4808], ["B", 0.9375, 0.8726, 0.4927], ["O", 0.1646, 0.0849, 0.5225], ["O", 0.2139, 0.6524, 0.5685], ["Ga", 0.5775, 0.0946, 0.8848], ["Ga", 0.7161, 0.8536, 0.5357], ["B", 0.1339, 0.9675, 0.5249], ["O", 0.2253, 0.9129, 0.7976], ["O", 0.6001, 0.8343, 0.8246], ["B", 0.1324, 0.6347, 0.7432], ["Ga", 0.3411, 0.3554, 0.5956], ["O", 0.3311, 0.0121, 0.8764], ["O", 0.2131, 0.2229, 0.9059], ["Ga", 0.5994, 0.5559, 0.8679], ["O", 0.8727, 0.3841, 0.4521], ["B", 0.5625, 0.8445, 0.6638], ["Ga", 0.5212, 0.7443, 0.4737], ["O", 0.7302, 0.0018, 0.5738], ["Ga", 0.3315, 0.4892, 0.8138], ["O", 0.2816, 0.972, 0.9468], ["B", 0.6073, 0.5066, 0.7981], ["O", 0.4881, 0.9246, 0.7693], ["Ga", 0.281, 0.8864, 0.6047], ["O", 0.3494, 0.4071, 0.7615], ["O", 0.5654, 0.1068, 0.4489], ["O", 0.5035, 0.8482, 0.6273], ["B", 0.456, 0.4246, 0.9365], ["O", 0.7389, 0.1863, 0.8926], ["O", 0.2201, 0.7183, 0.4786], ["B", 0.7566, 0.5641, 0.6416], ["Ga", 0.8717, 0.291, 0.506], ["O", 0.4394, 0.6527, 0.5121], ["Ga", 0.5831, 0.6001, 0.712], ["O", 0.1376, 0.1227, 0.8348], ["B", 0.126, 0.1791, 0.4936], ["O", 0.9242, 0.6131, 0.9167], ["Ga", 0.092, 0.1292, 0.929], ["B", 0.744, 0.2045, 0.647], ["B", 0.6419, 0.1347, 0.4793], ["O", 0.8023, 0.1972, 0.5499], ["O", 0.4618, 0.373, 0.6323], ["O", 0.1855, 0.8871, 0.5535], ["O", 0.1731, 0.5214, 0.7584], ["O", 0.9881, 0.8215, 0.9561], ["O", 0.875, 0.8892, 0.8974], ["O", 0.104, 0.122, 0.4488], ["O", 0.2608, 0.7475, 0.6438], ["O", 0.7035, 0.515, 0.8248], ["O", 0.5258, 0.3344, 0.9531], ["B", 0.2439, 0.434, 0.7388], ["O", 0.8994, 0.1417, 0.7168], ["B", 0.7238, 0.1073, 0.5475], ["O", 0.0014, 0.3313, 0.7041], ["O", 0.1394, 0.6473, 0.9753], ["O", 0.8765, 0.4239, 0.5499], ["O", 0.4049, 0.4158, 0.5463], ["O", 0.535, 0.2829, 0.6952], ["O", 0.4856, 0.8164, 0.9611], ["B", 0.1192, 0.2692, 0.6108], ["O", 0.0553, 0.9186, 0.4941], ["O", 0.0683, 0.9877, 0.8981], ["O", 0.2167, 0.3713, 0.7042], ["B", 0.2078, 0.7621, 0.6827], ["O", 0.822, 0.6719, 0.6348], ["O", 0.4754, 0.6397, 0.5997], ["O", 0.8895, 0.8816, 0.4522], ["O", 0.938, 0.1909, 0.9522], ["O", 0.4269, 0.5909, 0.6932], ["O", 0.7944, 0.0909, 0.6384], ["O", 0.4011, 0.8321, 0.5672], ["O", 0.0461, 0.6142, 0.456], ["O", 0.6418, 0.7161, 0.8857], ["O", 0.9917, 0.1693, 0.7821], ["Ga", 0.6347, 0.7868, 0.9403], ["O", 0.6176, 0.7624, 0.5671], ["B", 0.8515, 0.2284, 0.8721], ["O", 0.6617, 0.8348, 0.481], ["O", 0.6044, 0.4808, 0.7559], ["Ga", 0.933, 0.4502, 0.9229], ["B", 0.6259, 0.8298, 0.8658], ["Ga", 0.3219, 0.3983, 0.4951], ["B", 0.1142, 0.3183, 0.6868], ["B", 0.1512, 0.6048, 0.4774], ["O", 0.6099, 0.6378, 0.441], ["O", 0.1749, 0.5666, 0.8893], ["B", 0.5554, 0.9377, 0.8063], ["O", 0.3696, 0.1438, 0.8004], ["O", 0.2464, 0.4954, 0.6172], ["O", 0.7761, 0.8777, 0.963], ["O", 0.1303, 0.1177, 0.9855], ["O", 0.5685, 0.0497, 0.8234], ["Ga", 0.0661, 0.8662, 0.78], ["O", 0.6705, 0.4924, 0.5425], ["O", 0.4802, 0.2155, 0.8573], ["B", 0.5417, 0.3003, 0.6539], ["O", 0.6713, 0.1424, 0.9799], ["O", 0.1941, 0.5046, 0.4958], ["Ga", 0.7727, 0.2404, 0.947], ["B", 0.5066, 0.7743, 0.5895], ["O", 0.6928, 0.5394, 0.6758], ["O", 0.635, 0.0821, 0.5182], ["O", 0.0087, 0.8933, 0.8367], ["O", 0.5001, 0.5054, 0.9084], ["O", 0.92, 0.1455, 0.8505], ["B", 0.1711, 0.5535, 0.5869], ["O", 0.6313, 0.235, 0.6321], ["O", 0.2147, 0.2581, 0.5841], ["B", 0.3642, 0.0186, 0.9195], ["O", 0.2038, 0.8738, 0.7014], ["B", 0.9597, 0.092, 0.75], ["O", 0.7354, 0.2175, 0.4723], ["B", 0.7773, 0.7849, 0.6418], ["B", 0.7862, 0.995, 0.613], ["Ga", 0.212, 0.3977, 0.9026], ["O", 0.3286, 0.4355, 0.9472], ["B", 0.0213, 0.1481, 0.8225], ["O", 0.4995, 0.8817, 0.6987], ["B", 0.2199, 0.6591, 0.8637], ["O", 0.8043, 0.4042, 0.9607], ["O", 0.2648, 0.0037, 0.6435], ["Ga", 0.2947, 0.7432, 0.5312], ["O", 0.9801, 0.9703, 0.7493], ["O", 0.0885, 0.4107, 0.9443], ["B", 0.9044, 0.2511, 0.6971], ["O", 0.1659, 0.6596, 0.7025], ["O", 0.1352, 0.2482, 0.6524], ["O", 0.0046, 0.3064, 0.5967], ["O", 0.2914, 0.065, 0.7146], ["O", 0.7668, 0.4791, 0.61]]}, "structure_after_r2scan": {"lattice_angstrom": [[10.9, 0.0, 0.0], [0.0, 10.9, 0.0], [0.0, 0.0, 32.141]], "sites_fractional": [["Ga", 0.006, 0.9973, 0.4253], ["Ga", 0.2238, 0.2261, 0.4234], ["Ga", 0.9748, 0.4904, 0.4258], ["Ga", 0.2721, 0.7689, 0.4231], ["Ga", 0.4898, 0.9842, 0.4193], ["Ga", 0.7733, 0.2733, 0.4193], ["Ga", 0.5102, 0.501, 0.4192], ["Ga", 0.7456, 0.764, 0.4279], ["P", 0.1195, 0.3767, 0.3844], ["P", 0.3671, 0.1215, 0.3821], ["P", 0.1283, 0.8736, 0.3827], ["P", 0.3711, 0.6231, 0.3806], ["P", 0.6288, 0.3721, 0.3788], ["P", 0.8792, 0.1229, 0.3815], ["P", 0.629, 0.877, 0.3787], ["P", 0.865, 0.6285, 0.3836], ["Ga", 0.0016, 0.2506, 0.3395], ["Ga", 0.2476, 0.9984, 0.3384], ["Ga", 0.9981, 0.7459, 0.341], ["Ga", 0.2451, 0.4975, 0.3399], ["Ga", 0.4975, 0.2463, 0.3396], ["Ga", 0.7523, 0.0039, 0.3384], ["Ga", 0.4999, 0.7484, 0.339], ["Ga", 0.7502, 0.5033, 0.3386], ["P", 0.125, 0.125, 0.2967], ["P", 0.375, 0.375, 0.2967], ["P", 0.125, 0.625, 0.2967], ["P", 0.375, 0.875, 0.2967], ["P", 0.625, 0.125, 0.2967], ["P", 0.875, 0.375, 0.2967], ["P", 0.625, 0.625, 0.2967], ["P", 0.875, 0.875, 0.2967], ["Ga", 0.0, 0.0, 0.2543], ["Ga", 0.25, 0.25, 0.2543], ["Ga", 0.0, 0.5, 0.2543], ["Ga", 0.25, 0.75, 0.2543], ["Ga", 0.5, 0.0, 0.2543], ["Ga", 0.75, 0.25, 0.2543], ["Ga", 0.5, 0.5, 0.2543], ["Ga", 0.75, 0.75, 0.2543], ["P", 0.125, 0.375, 0.212], ["P", 0.375, 0.125, 0.212], ["P", 0.125, 0.875, 0.212], ["P", 0.375, 0.625, 0.212], ["P", 0.625, 0.375, 0.212], ["P", 0.875, 0.125, 0.212], ["P", 0.625, 0.875, 0.212], ["P", 0.875, 0.625, 0.212], ["Ga", 0.0, 0.25, 0.1696], ["Ga", 0.25, 0.0, 0.1696], ["Ga", 0.0, 0.75, 0.1696], ["Ga", 0.25, 0.5, 0.1696], ["Ga", 0.5, 0.25, 0.1696], ["Ga", 0.75, 0.0, 0.1696], ["Ga", 0.5, 0.75, 0.1696], ["Ga", 0.75, 0.5, 0.1696], ["P", 0.125, 0.125, 0.1272], ["P", 0.375, 0.375, 0.1272], ["P", 0.125, 0.625, 0.1272], ["P", 0.375, 0.875, 0.1272], ["P", 0.625, 0.125, 0.1272], ["P", 0.875, 0.375, 0.1272], ["P", 0.625, 0.625, 0.1272], ["P", 0.875, 0.875, 0.1272], ["Ga", 0.0053, 0.9947, 0.0864], ["Ga", 0.2521, 0.2525, 0.0827], ["Ga", 0.9984, 0.501, 0.0843], ["Ga", 0.2578, 0.7426, 0.0842], ["Ga", 0.4978, 0.0024, 0.0859], ["Ga", 0.7491, 0.2519, 0.0855], ["Ga", 0.4958, 0.5003, 0.0842], ["Ga", 0.752, 0.7504, 0.0851], ["P", 0.1169, 0.3738, 0.0398], ["P", 0.3859, 0.1299, 0.0392], ["P", 0.14, 0.8798, 0.044], ["P", 0.3598, 0.6044, 0.0389], ["P", 0.6276, 0.3796, 0.043], ["P", 0.8694, 0.1112, 0.0461], ["P", 0.6149, 0.8695, 0.046], ["P", 0.8766, 0.6274, 0.0403], ["Ga", 0.0029, 0.222, 0.0053], ["Ga", 0.251, 0.0133, 0.9994], ["Ga", 0.0235, 0.7461, 0.0057], ["Ga", 0.1998, 0.4959, 0.9854], ["Ga", 0.5262, 0.2403, 0.9972], ["Ga", 0.7282, 0.0021, 0.005], ["Ga", 0.5001, 0.7253, 0.0052], ["Ga", 0.731, 0.5188, 0.9984], ["O", 0.8093, 0.309, 0.6737], ["O", 0.5723, 0.7449, 0.7442], ["O", 0.6719, 0.8298, 0.6662], ["B", 0.7629, 0.4818, 0.5659], ["O", 0.4619, 0.0835, 0.9277], ["O", 0.8839, 0.3485, 0.8796], ["O", 0.0556, 0.7173, 0.764], ["B", 0.9793, 0.4216, 0.5741], ["O", 0.0523, 0.5209, 0.5755], ["Ga", 0.2889, 0.1998, 0.8521], ["O", 0.8727, 0.8482, 0.526], ["O", 0.0283, 0.2502, 0.5063], ["O", 0.5543, 0.2555, 0.7855], ["Ga", 0.3596, 0.6099, 0.6391], ["Ga", 0.069, 0.687, 0.9202], ["B", 0.4882, 0.1813, 0.8119], ["O", 0.1707, 0.7791, 0.8781], ["O", 0.2738, 0.6514, 0.8267], ["B", 0.2505, 0.9909, 0.6819], ["O", 0.4089, 0.8512, 0.4474], ["O", 0.4885, 0.5357, 0.8179], ["B", 0.5154, 0.8484, 0.7352], ["Ga", 0.4977, 0.3462, 0.744], ["B", 0.9677, 0.9341, 0.874], ["Ga", 0.3114, 0.0264, 0.7646], ["Ga", 0.5098, 0.5478, 0.5505], ["O", 0.6206, 0.9319, 0.891], ["Ga", 0.1819, 0.9441, 0.8536], ["B", 0.8752, 0.8677, 0.9375], ["O", 0.8489, 0.9069, 0.6338], ["O", 0.4342, 0.4003, 0.4544], ["O", 0.6382, 0.6464, 0.9766], ["O", 0.2654, 0.3768, 0.847], ["O", 0.2418, 0.2502, 0.4805], ["B", 0.9338, 0.8763, 0.4913], ["O", 0.1638, 0.0832, 0.5214], ["O", 0.2208, 0.6467, 0.5638], ["Ga", 0.5709, 0.1023, 0.8835], ["Ga", 0.7087, 0.8674, 0.5316], ["B", 0.1316, 0.9661, 0.5234], ["O", 0.2119, 0.923, 0.7951], ["O", 0.5862, 0.841, 0.823], ["B", 0.1228, 0.646, 0.7392], ["Ga", 0.3347, 0.3583, 0.5956], ["O", 0.3235, 0.0186, 0.8741], ["O", 0.2082, 0.2298, 0.905], ["Ga", 0.5913, 0.5639, 0.8662], ["O", 0.8674, 0.382, 0.4522], ["B", 0.5518, 0.8575, 0.6617], ["Ga", 0.5215, 0.7353, 0.4705], ["O", 0.747, 0.0112, 0.5809], ["Ga", 0.323, 0.4974, 0.8124], ["O", 0.2709, 0.9822, 0.9443], ["B", 0.5988, 0.5162, 0.796], ["O", 0.4755, 0.9325, 0.7675], ["Ga", 0.2805, 0.8925, 0.602], ["O", 0.3417, 0.4172, 0.7597], ["O", 0.5643, 0.0868, 0.4554], ["O", 0.49, 0.8517, 0.6257], ["B", 0.4497, 0.4311, 0.9352], ["O", 0.732, 0.1923, 0.8913], ["O", 0.219, 0.7158, 0.4764], ["B", 0.7509, 0.5856, 0.6394], ["Ga", 0.8705, 0.2916, 0.5057], ["O", 0.4388, 0.6509, 0.5101], ["Ga", 0.5716, 0.6093, 0.7098], ["O", 0.131, 0.1319, 0.8346], ["B", 0.1251, 0.1782, 0.4928], ["O", 0.9185, 0.6179, 0.9139], ["Ga", 0.0915, 0.1314, 0.9288], ["B", 0.7506, 0.2269, 0.6483], ["B", 0.6585, 0.1103, 0.4795], ["O", 0.7944, 0.2097, 0.5505], ["O", 0.4624, 0.3779, 0.6291], ["O", 0.1813, 0.8851, 0.5518], ["O", 0.1683, 0.5352, 0.7547], ["O", 0.9813, 0.8252, 0.9545], ["O", 0.868, 0.894, 0.8959], ["O", 0.1027, 0.1224, 0.4476], ["O", 0.2518, 0.7539, 0.6396], ["O", 0.6953, 0.5254, 0.8223], ["O", 0.5194, 0.3414, 0.952], ["B", 0.2389, 0.4465, 0.736], ["O", 0.8822, 0.1589, 0.7192], ["B", 0.7423, 0.1025, 0.5509], ["O", 0.0007, 0.34, 0.7078], ["O", 0.1339, 0.6521, 0.9738], ["O", 0.8728, 0.4322, 0.5478], ["O", 0.398, 0.4167, 0.5457], ["O", 0.5282, 0.2917, 0.6938], ["O", 0.4775, 0.8209, 0.9598], ["B", 0.1103, 0.2769, 0.6108], ["O", 0.0536, 0.9186, 0.4922], ["O", 0.06, 0.9944, 0.8962], ["O", 0.2137, 0.3818, 0.7015], ["B", 0.1979, 0.7703, 0.6785], ["O", 0.8183, 0.6934, 0.6363], ["O", 0.4738, 0.6463, 0.597], ["O", 0.8875, 0.8831, 0.4505], ["O", 0.9349, 0.1943, 0.9507], ["O", 0.416, 0.5979, 0.6907], ["O", 0.8146, 0.121, 0.64], ["O", 0.3996, 0.8382, 0.5635], ["O", 0.0386, 0.6163, 0.4563], ["O", 0.6322, 0.7238, 0.8839], ["O", 0.9908, 0.176, 0.7811], ["Ga", 0.6271, 0.7928, 0.939], ["O", 0.6182, 0.78, 0.5668], ["B", 0.8438, 0.235, 0.8708], ["O", 0.6624, 0.823, 0.4778], ["O", 0.5949, 0.4909, 0.7537], ["Ga", 0.9264, 0.4554, 0.9214], ["B", 0.6158, 0.8374, 0.8641], ["Ga", 0.3198, 0.3971, 0.4941], ["B", 0.1081, 0.3272, 0.6871], ["B", 0.1473, 0.6043, 0.4758], ["O", 0.6088, 0.6314, 0.437], ["O", 0.1695, 0.5744, 0.8877], ["B", 0.5434, 0.9449, 0.8045], ["O", 0.3608, 0.1515, 0.7984], ["O", 0.2419, 0.4998, 0.616], ["O", 0.769, 0.8827, 0.9611], ["O", 0.1273, 0.1235, 0.9853], ["O", 0.5607, 0.0572, 0.8208], ["Ga", 0.052, 0.8754, 0.7782], ["O", 0.6655, 0.4973, 0.5409], ["O", 0.4722, 0.221, 0.8555], ["B", 0.5414, 0.3094, 0.6526], ["O", 0.6669, 0.1464, 0.9785], ["O", 0.19, 0.4999, 0.4911], ["Ga", 0.7701, 0.2435, 0.9461], ["B", 0.5043, 0.7824, 0.587], ["O", 0.6777, 0.5565, 0.6711], ["O", 0.6759, 0.0478, 0.5176], ["O", 0.9982, 0.9023, 0.8347], ["O", 0.4932, 0.511, 0.9065], ["O", 0.9116, 0.1532, 0.8485], ["B", 0.1697, 0.5567, 0.5845], ["O", 0.6371, 0.2484, 0.6325], ["O", 0.2074, 0.2618, 0.5851], ["B", 0.3563, 0.0258, 0.9172], ["O", 0.1961, 0.8819, 0.6973], ["B", 0.9468, 0.1019, 0.7501], ["O", 0.7444, 0.1983, 0.4707], ["B", 0.7791, 0.808, 0.6446], ["B", 0.8041, 0.0154, 0.6194], ["Ga", 0.2056, 0.4047, 0.9015], ["O", 0.3225, 0.4428, 0.9454], ["B", 0.015, 0.1566, 0.822], ["O", 0.4865, 0.8916, 0.6966], ["B", 0.2106, 0.6669, 0.8615], ["O", 0.7985, 0.4084, 0.959], ["O", 0.2655, 0.0114, 0.6405], ["Ga", 0.2959, 0.7458, 0.5282], ["O", 0.9621, 0.9794, 0.7482], ["O", 0.0821, 0.4182, 0.9428], ["B", 0.8978, 0.2689, 0.7005], ["O", 0.1536, 0.6688, 0.698], ["O", 0.119, 0.2557, 0.6526], ["O", 0.9986, 0.3169, 0.5951], ["O", 0.2827, 0.0727, 0.7121], ["O", 0.7707, 0.504, 0.6071]]}, "definitions": "The barrier for holes is the channel's valence edge less the insulator's, and that for electrons is the insulator's conduction edge less the channel's. By our own rule, the glass's valence edge passes over one filled level for every 20 anions, which in oxides usually puts it 0.2 to 0.7 eV under the highest, and with nitrogen can put it further. Its conduction edge passes over up to as many empty levels that are spread over fewer than ten atoms.", "run_times": ["r²SCAN and HSE06 on the channel's crystal in our DFT code (8 atoms): 15 s on 16 vCPUs (AMD EPYC).", "melt, quench and vibrations of the glass with PET-MAD, 6 runs (125 atoms): 2,158 to 3,386 s each on 4 vCPUs (AMD EPYC).", "r²SCAN relaxation of the glass in our DFT code, 6 runs (125 atoms): 205 to 811 s each on 16 vCPUs (AMD EPYC, Intel Xeon).", "levels of the glass in our DFT code, once with HSE06 and twice with dielectric-dependent PBE0, 6 runs (125 atoms): 286 to 542 s each on 16 vCPUs (AMD EPYC).", "melt and quench of the insulator on the channel with PET-MAD, 10 runs (250 atoms): 810 to 1,609 s each on 16 vCPUs (AMD EPYC, Intel Xeon).", "r²SCAN relaxation of the stack in our DFT code, 10 runs (250 atoms): 189 to 366 s each on 16 vCPUs (AMD EPYC, Intel Xeon)."]}